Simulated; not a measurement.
{"formula": "Sr8Mn3N8", "space_group": "C2/m", "property": "electric field gradients and quadrupole couplings", "method": {"name": "r²SCAN", "program": "dft", "known_error": "In our tests on 74 crystals, none a known magnet or with a U, 83 quadrupole couplings lay typically 10% from the measured ones, but small ones can be far off, and in four salts with nearly degenerate d orbitals Fe's Mössbauer splittings were mostly 1.6 to 3 times too large."}, "notes": ["The gradients are for atoms at rest. Vzz is the tensor's principal value of largest size. A coupling is the size of eQVzz/h, for the isotope's tabulated quadrupole moment Q (Stone, IAEA, INDC(NDS)-0833, 2021). A site's number counts its element's sites in the structure's order.", "The gradients are those of the magnetic state, whose order, uneven filling of the orbitals or slight distortion can give a site a gradient or an asymmetry that the structure's symmetry forbids. Where it makes a site's atoms differ, the largest is given. An NQR line leaves out the hyperfine field of that order, which would split it.", "The remaining notes are on the crystal's structure and ground state.", "r²SCAN can give a metal moments that are too large, or that the real one lacks, and can choose the wrong order."], "caution": "Some of these results are doubtful; see the notes after them.", "structure": {"cell": {"a": 18.904, "b": 5.316, "c": 7.574, "beta": 106.82}, "sites": [["Sr", "4i", 0.0952, 0, 0.4716], ["Sr", "4i", 0.1686, 0, 0.9636], ["Sr", "4i", 0.3017, 0, 0.6926], ["Sr", "4i", 0.4707, 0, 0.2491], ["Mn", "2a", 0, 0, 0], ["Mn", "4i", 0.3118, 0, 0.2937], ["N", "4i", 0.0268, 0, 0.7784], ["N", "4i", 0.2253, 0, 0.3278], ["N", "4i", 0.3222, 0, 0.0768], ["N", "4i", 0.3918, 0, 0.4872]], "relaxed_in": "r²SCAN", "starting_structure": "a calculated one from the Materials Project"}, "values": {"sites": {"Sr1": {"Vzz_1e21_V_per_m2": -7.39, "asymmetry": 0.89, "isotope": "87Sr", "quadrupole_coupling_size_MHz": 54.5, "highest_NQR_line_MHz": 8.48}, "Sr2": {"Vzz_1e21_V_per_m2": 10.1, "asymmetry": 0.75, "isotope": "87Sr", "quadrupole_coupling_size_MHz": 74.7, "highest_NQR_line_MHz": 11.9}, "Sr3": {"Vzz_1e21_V_per_m2": 8.13, "asymmetry": 0.31, "isotope": "87Sr", "quadrupole_coupling_size_MHz": 60.0, "highest_NQR_line_MHz": 9.91}, "Sr4": {"Vzz_1e21_V_per_m2": -9.02, "asymmetry": 0.79, "isotope": "87Sr", "quadrupole_coupling_size_MHz": 66.6, "highest_NQR_line_MHz": 10.5}, "Mn1": {"Vzz_1e21_V_per_m2": -25.8, "asymmetry": 0.03, "Vzz_axis": "towards a neighbouring N", "isotope": "55Mn", "quadrupole_coupling_size_MHz": 206, "highest_NQR_line_MHz": 61.8}, "Mn2": {"Vzz_1e21_V_per_m2": -2.49, "asymmetry": 0.07, "Vzz_axis": "towards a neighbouring N", "isotope": "55Mn", "quadrupole_coupling_size_MHz": 19.9, "highest_NQR_line_MHz": 5.96}, "N1": {"Vzz_1e21_V_per_m2": -0.69, "asymmetry": 0.08, "isotope": "14N", "quadrupole_coupling_size_MHz": 0.342, "highest_NQR_line_MHz": 0.263}, "N2": {"Vzz_1e21_V_per_m2": 1.72, "asymmetry": 0.27, "isotope": "14N", "quadrupole_coupling_size_MHz": 0.852, "highest_NQR_line_MHz": 0.696}, "N3": {"Vzz_1e21_V_per_m2": 1.72, "asymmetry": 0.73, "isotope": "14N", "quadrupole_coupling_size_MHz": 0.85, "highest_NQR_line_MHz": 0.794}, "N4": {"Vzz_1e21_V_per_m2": 0.31, "asymmetry": 0.71, "isotope": "14N", "quadrupole_coupling_size_MHz": 0.155, "highest_NQR_line_MHz": 0.144}}}, "ground_state": {"method": "r²SCAN", "program": "dft", "energy_above_hull_meV_per_atom": 17, "magnetic_order": "ferrimagnetic"}, "notes_on_the_results": {"notes": ["By Löwdin's projections, Mn1's d orbitals hold 5.39 electrons, and dxy + dx²−y² − (dxz + dyz)/2 − dz² is −0.30, with z along the axis of Vzz; Mn2's d orbitals hold 5.55 electrons, and dxy + dx²−y² − (dxz + dyz)/2 − dz² is +0.26, with z along the axis of Vzz. These counts move charge from anions to cations, so they compare only between sites with like neighbours, and to about 0.03 electron. A positive imbalance makes Vzz more positive, but uneven p orbitals, which aren't counted, often outweigh it.", "At Sr1, Sr2, Sr3, Sr4, N1, N2, N3 and N4, a coarser mesh of k-points may change the gradient by up to a quarter, or by 0.04 × 10²¹ V/m² where it is small.", "Where the asymmetry is near 1, Vzz's sign and axis say little.", "The remaining notes are on the crystal's structure and ground state.", "Without a U, r²SCAN may turn an insulating nitride with moments into a metal: in our tests HSE06 opened a gap of over 0.3 eV in 12 of 40 such metals."]}, "run_times": {"this_property": ["r²SCAN single point with electric field gradients, 2 runs (19 atoms, spin-polarised): 75 s (240 k-points) and 2.3 min (576 k-points) on 16 vCPUs (AMD EPYC).", "r²SCAN single point (19 atoms, 240 k-points, spin-polarised): 67 s on 16 vCPUs (AMD EPYC).", "Together these used 74 vCPU-minutes."]}}